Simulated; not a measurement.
{"fragment": "SiH2I2", "formula": "SiH2I2", "covered_by": "CH2CHCH2*, 3 in the cell, or 2.9 a nm²", "face": "δ-Ni₂Si(100)", "about": "Part of a network of reactions for the thermal atomic layer deposition of Ni2Si on itself. The slab was cut from the crystal at rev-vdW-DF2's lattice (a = 5.016, b = 3.715, c = 7.040 Å), and is 6.9 Å thick, with its lowest 44% of atoms held and Ni outermost. In rev-vdW-DF2 it had the lowest surface energy, by only 1 to 3%, of 57 endings of 9 low-index faces that aren't polar, each in its smallest cell, at chemical potentials midway between those of the film's equilibria with its two neighbouring solids. In rev-vdW-DF2's tests of this slab with Cl, CO and an adatom, a finer k-mesh than the energies' moved an energy of adsorption by up to 0.007 eV (0.5%), a wider cell (where the site was the same) by 0.009 eV (0.7%), and more held layers by 0.07 eV (5.0%), where the percentages are of those energies' mean size. The film is taken to be this form of the crystal, though it may grow in another, or be amorphous.", "method": "Plane-wave PAW DFT in our DFT code. rev-vdW-DF2 made the structures and vibrations, from starts that learned potentials proposed, and r²SCAN+rVV10, optB88-vdW and RPBE are single points on those structures. optB88-vdW is close kin to rev-vdW-DF2, so their agreement shows little. RPBE has no dispersion, so it binds large fragments too weakly, to the slab and to each other. A star marks what is adsorbed. Energies are electronic, with no zero-point energy unless they say so. PET-MAD ran with D3 dispersion. The slab is Ni48Si24, with its lowest 32 atoms held, in a cell of 1.05 nm² by 25 Å, with a dipole correction. Its k-mesh is 2×2 shifted for structures and 3×3 for energies, which are extrapolated from a Gaussian smearing of 0.2 eV. Each energy had a search for lower electronic states. rev-vdW-DF2's also tested for a magnet, and the other methods have spin only where it found one. In a bond or a structure the slab's atoms are marked (s) and the layer's (l), and z is from the slab's highest atom under the layer alone. Atoms count as bonded within 1.22 times the sum of their covalent radii plus 0.1 Å, and hollows of different stacking aren't told apart. Wavenumbers are with the slab held still, so by the reduced mass the stretch of a bond to one of its atoms is too low, by up to about half where that atom is much the lighter. The layer is held still too, so the stretch of a heavy atom's bond to one of its light atoms can be several times too low. The layer's copies are spectators, and whatever the equation names is added to them. Every structure has that same count, which stay whole on the slab but are arranged anew, and its energy is taken against the layer alone, as its own search arranged it, which needn't be the lowest way. What is added can squeeze the spectators into the rest of a small cell, which can cost more than on a wide face at this coverage. Only a metal atom that is added, bare or in a complex, may bond to spectators, and not if one of its ligands is their like. Any other bond to one counts as another species, and so as another step. Whether such a layer would form, or last at a process's temperature, isn't tested here.", "the_layer_alone_in_rev-vdW-DF2": {"copies_by_their_bonds": {"C to 1 Ni (×3)": 3}}, "known_errors": ["Against 9 binding energies of H, O and small molecules on Ru, Rh and Ir, derived from measurements, the mean absolute error was 0.33 eV (29% of the mean size) in rev-vdW-DF2, 0.49 (43%) in r²SCAN+rVV10, 0.33 (29%) in optB88-vdW and 0.29 (25%) in RPBE. In rev-vdW-DF2, all of them were too strong. RPBE's error is mostly that of NH₃ and two alkanes, which it binds too weakly or not at all. In rev-vdW-DF2, 7 differences between them of over 0.2 eV (0.61 on average) were 25% off, and 100% had the right sign. So rev-vdW-DF2 missed our pass mark (0.2 eV and 25%, with differences under 50% off and 85% right in sign). Trends between faces are barely tested. No measured case had a halogen, a precursor or a large ligand, or was on Mo or a compound.", "That check is of clean faces. Among spectators only two values were checked, water's binding among O on Ru and CO's barrier to burning among O on Rh (with 0.44 of a layer, against the measured 0.5), and the mean absolute error was 0.18 eV (20% of the mean size) in rev-vdW-DF2, 0.33 (37%) in r²SCAN+rVV10, 0.18 (21%) in optB88-vdW and 0.27 (30%) in RPBE. These are too few for a pass.", "A lower arrangement may exist. A fragment that is no step's reactant has seldom had such a start.", "Of 161 random states and tops on covered faces, a search twice as long from another seed found one lower by over 0.1 eV for 29 (18%), by 1.12 eV at most, and only a higher one for 25. It found one for 1 of the 2 that had none.", "In 14 random cases with no spin in the narrower cells, VASP's r²SCAN+rVV10 gave the saddles' heights over their two ends within 0.008 eV of this program's on average (1.0% of their mean size), and 0.04 eV at worst."], "search": "The learned potential PET-MAD relaxed 56 starts, and then 32 changes to the lowest. The starts brought the free molecule down onto the layer or into a hole in it, or took its poses from the clean face, so a lower form may lie behind a barrier. Some were set aside, as it broke up (12 starts); it bonded to a spectator (2 starts). Another learned potential relaxed the lowest again. DFT relaxed 7 of the proposed structures. The given state is from one that was taken from the path of a step.", "reaction": "SiH2I2(g) → SiH2I2*", "its_energy_eV": {"covered": {"rev-vdW-DF2": -1.41, "r²SCAN+rVV10": -1.64, "optB88-vdW": -1.38, "RPBE": -0.05, "range": "1.59 eV, 142% of their mean size (0.26 eV without RPBE)", "signs": "agree"}, "clean": {"rev-vdW-DF2": -2.64, "r²SCAN+rVV10": -2.85, "optB88-vdW": -2.52, "RPBE": -1.35}}, "rise_from_the_clean_face_eV": {"rev-vdW-DF2": 1.23, "r²SCAN+rVV10": 1.21, "optB88-vdW": 1.14, "RPBE": 1.3, "range": "0.16 eV, 13% of their mean size (0.09 eV without RPBE)", "signs": "agree"}, "entrance": "PET-MAD pressed the molecule through the layer onto the slab and lifted it off in several ways, and DFT relaxed only the highest point of the lowest one or two, with the height of its centre held and springs that keep its bonds from stretching far, which can raise it. A point whose layer then moved by over 0.8 Å is passed over, so the easiest way in may be lower. It lay 5.3 Å from the slab, and at -0.30 eV against the free molecule in rev-vdW-DF2. So no clear barrier over the gas was seen, but the potential may hide one further in. The layer moved by up to 0.3 Å in that relaxation, so a point further in may lie higher.", "in_rev-vdW-DF2": {"bonded": "Si to 2 Ni; H to 1 Ni (×2); I to 1 Ni", "bonded_on_the_clean_face": "I to 1 Ni; Si to 2 Ni; H to 1 Ni; I to 2 Ni", "bonds_to_the_slab_Å": {"Si2–Ni(s)": [2.2, 2.26], "H3–Ni(s)": [1.57], "H4–Ni(s)": [1.58], "I5–Ni(s)": [2.56]}, "own_bonds_Å": {"I1–Si2": 2.5, "Si2–H3": 1.78, "Si2–H4": 1.76, "Si2–I5": 2.63}, "bader_charge_e": -0.1, "bader_charges_e": {"I1": -0.47, "Si2": 1.38, "H3": -0.34, "H4": -0.36, "I5": -0.3}, "work_function_eV": {"the_layer_alone": 4.24, "with_it": 4.48}, "wavenumbers_cm-1": "31 42 58 75 102 108 240 265 395 411 458 726 816 1567 1632", "to_the_nearest_spectators_Å": ["I5–H(l) 3.00", "I5–H(l) 3.13", "I5–C(l) 3.69"], "structure_Å": "I1 0.00 0.00 3.77; Si2 -1.13 0.31 1.56; H3 -2.03 -1.22 1.50; H4 0.00 1.57 1.07; I5 -3.24 1.71 2.23; Ni(s) 0.01 0.82 -0.32; Ni(s) -1.71 -1.10 -0.03; Ni(s) -4.24 1.58 -0.12; H(l) -1.30 3.94 1.73; H(l) -4.45 4.54 1.66; C(l) -5.52 -1.00 3.30"}, "doubts": ["Some of these results are doubtful; see the notes after them."], "notes_on_the_results": {"doubts": ["On PET-MAD 14 of 56 starts of SiH2I2* broke up, so it may split where it reaches the slab, as most of those starts put it in a ready hole in the layer. Its state is only the lowest that stayed whole.", "In rev-vdW-DF2 2 of 5 starts of SiH2I2* on the clean face didn't stay as they were. The lowest of those became SiHI2* + H*, 0.02 eV below the given state, which may be short-lived.", "On PET-MAD 56 of 112 starts of SiH2I2* on the clean face broke up, so it may split as it lands. Its state is only the lowest that stayed whole."]}, "run_times": ["a search for a fragment's layers with the learned potential PET-MAD (152 atoms): 7,235 s on 16 vCPUs (AMD EPYC).", "anneals by molecular dynamics, and relaxations with a learned potential, and not DFT (96 atoms): 108 s on one shared H100.", "relaxations with a learned potential, and not DFT, 2 runs (96 to 101 atoms): 2 s each on one shared H100.", "rev-vdW-DF2 relaxation of a slab in our DFT code, 12 runs (96 to 101 atoms): 50 to 412 s each on 16 vCPUs (AMD EPYC, Intel Xeon).", "rev-vdW-DF2 single point on a slab in our DFT code, with a search for lower electronic states, 6 runs (96 to 101 atoms): 31 to 802 s each on 16 vCPUs (AMD EPYC, Intel Xeon).", "a search for a fragment's poses with the learned potential PET-MAD (77 atoms): 854 s on 16 vCPUs (Intel Xeon).", "a search for a fragment's poses among spectators with the learned potential PET-MAD (101 atoms): 1,207 s on 16 vCPUs (Intel Xeon).", "r²SCAN+rVV10 single point on a slab in our DFT code, with a search for lower electronic states, 4 runs (96 to 101 atoms): 171 to 316 s each on 16 vCPUs (AMD EPYC, Intel Xeon).", "optB88-vdW single point on a slab in our DFT code, with a search for lower electronic states, 4 runs (96 to 101 atoms): 59 to 193 s each on 16 vCPUs (AMD EPYC, Intel Xeon).", "RPBE single point on a slab in our DFT code, with a search for lower electronic states, 4 runs (96 to 101 atoms): 33 to 63 s each on 16 vCPUs (AMD EPYC).", "rev-vdW-DF2 force constants of an adsorbate by finite differences in our DFT code (101 atoms): 580 s on 16 vCPUs (AMD EPYC).", "rev-vdW-DF2 relaxation with a molecule's height held in our DFT code, with the learned potential PET-MAD choosing the steps, 2 runs (101 atoms): 93 to 162 s each on 16 vCPUs (AMD EPYC)."]}